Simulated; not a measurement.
{"formula": "Rb2TcIBr5", "space_group": "I4mm", "property": "orbital make-up of the electronic states", "method": {"name": "r²SCAN+rVV10, with Löwdin's projections of the states", "program": "our DFT code", "known_error": "In our tests on 61 crystals, our DFT code and VASP agreed within 0.05 eV on a centre and 1 point on a share nine times in ten, but another choice of orbitals often changes a share by 10 to 60% of itself, and typically moves a centre by 0.1 eV, or by 0.3 for an early metal's d and 0.7 for a metal's p."}, "notes": ["Our DFT code projects the states on free atoms' orbitals, made orthogonal by Löwdin's method, and our own script averages over energy, so counts and shares are approximate.", "A shell's centre is the mean energy of the middle 80% of its filled states, over all its element's atoms, and its marks are the means around their 10% and 90% points. Its count includes its share of the bonds, so a formally empty shell has one too.", "Energies are from the valence-band top, and states are counted down to −12 eV, or −17 for Rb 4p, I 5p and Br 4p. A shell may have gaps between its marks, so its centre is a mean and needn't be a level. Weight in a distant band can pull a mark far out, and the centre too.", "The shares of the highest filled and the lowest empty state are means over any states that are degenerate with them. Those within 0.3 eV can differ, since a flatter band nearby can outweigh that state.", "The rest of the states lies in shells that aren't named, such as most elements' outer s, or in no orbital, as between the atoms. Most metals' empty p shells aren't projected on, so their neighbours' counts and shares take in part of that weight.", "These states are calculated without spin–orbit coupling, which would split Br 4p, I 5p and Rb 4p.", "The remaining notes are on the crystal's structure and ground state.", "Without a U, the gap in r²SCAN+rVV10 of a compound with moments on an open d shell can be several times too narrow.", "With spin–orbit coupling a gap in r²SCAN+rVV10 is usually too narrow, so it needn't be nearer the real one than the gap without.", "r²SCAN+rVV10 can choose the wrong magnetic order, or give one to a crystal that really has none."], "structure": {"cell": {"a": 7.469, "c": 10.618}, "sites": [["Rb", "4b", 0, 0.5, 0], ["Tc", "2a", 0, 0, 0.2485], ["I", "2a", 0, 0, 0.5042], ["Br", "2a", 0, 0, 0.0092], ["Br", "8c", 0.2385, 0.2385, 0.2506]], "relaxed_in": "r²SCAN+rVV10", "starting_structure": "a calculated one from the Alexandria database"}, "values": {"filled_shells": {"Rb 4p": {"electrons_per_atom": 6.0, "centre_eV": -9.74, "lower_mark_eV": -9.8, "upper_mark_eV": -9.7}, "Tc 4d": {"electrons_per_atom": 5.4, "centre_eV": -2.87, "lower_mark_eV": -3.9, "upper_mark_eV": -0.6}, "I 5p": {"electrons_per_atom": 5.3, "centre_eV": -1.36, "lower_mark_eV": -3.4, "upper_mark_eV": -0.3}, "Br 4p": {"electrons_per_atom": 5.4, "centre_eV": -1.94, "lower_mark_eV": -3.8, "upper_mark_eV": -0.6}}, "shares_within_0.3_eV_of_the_valence_band_top_percent": {"I 5p": 52, "Br 4p": 43, "Tc 4d": 4, "the rest": 1}, "shares_within_0.3_eV_of_the_conduction_band_bottom_percent": {"Tc 4d": 78, "Br 4p": 15, "I 5p": 3, "the rest": 3}, "shares_of_the_highest_filled_state_percent": {"I 5p": 54, "Br 4p": 45}, "shares_of_the_lowest_empty_state_percent": {"Tc 4d": 82, "Br 4p": 13, "the rest": 5}}, "ground_state": {"method": "r²SCAN+rVV10", "program": "our DFT code", "energy_above_hull_meV_per_atom": 8, "magnetic_order": "antiferromagnetic"}, "notes_on_the_results": {"notes": ["The highest energy at which Rb 4p holds most of the states is −9.66 eV, and the next band begins 5.10 eV above that."]}, "run_times": {"this_property": ["Our DFT code, r²SCAN+rVV10 single point with density of states (18 atoms, 48 k-points, 384-point k-mesh for the density of states, spin-polarised): 2.8 min on 16 vCPUs (Intel Xeon)."]}}